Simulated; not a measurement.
{"formula": "CdZnO2", "space_group": "Pna2_1", "property": "point defect", "of": {"defect": "interstitial H"}, "method": {"name": "r²SCAN supercell at one k-point, searched from several starting structures in PBEsol, relaxed in VASP, given its energies by single points in our DFT code, corrected for its size, and set against HSE06's band edges", "program": "VASP 6.6.1 for the supercells' structures, with our DFT code for their energies, our DFT code for the band edges and the permittivity, and pydefect 0.10.1 for the correction", "known_error": "Hydrogen's levels were 0.07 eV from measured ones on average in eight semiconductors; formation energies were 0.5 eV off for Schottky and Frenkel pairs, nearly all in halides, and a like calculation of neutral oxygen vacancies was 0.8 eV off. All those tests but the oxygen vacancies' had VASP's energies for the supercells, and not our DFT code's. The cells weren't relaxed again in our DFT code, which would usually change the energies only slightly."}, "notes": ["Only its likeliest places were calculated, so a lower one may have been missed. Only the nearest neighbours are listed, so longer bonds may be left out.", "The remaining notes are on the crystal's structure and ground state.", "The gap of an oxide of Zn, Cd, In or tetravalent Sn in r²SCAN is often half the real one."], "caution": "Some of these results are doubtful; see the notes after them.", "structure": {"cell": {"a": 5.896, "b": 6.891, "c": 5.452}, "sites": [["Cd", "4a", 0.0898, 0.1229, 0], ["Zn", "4a", 0.0765, 0.6266, 0.0028], ["O", "4a", 0.0614, 0.6076, 0.3634], ["O", "4a", 0.1004, 0.1423, 0.4069]], "relaxed_in": "r²SCAN", "starting_structure": "a calculated one from the Alexandria database"}, "values": {"host_band_gap_eV": 1.6, "stable_charges": [1, 0], "transition_levels": [{"charges": "+1/0", "above_valence_band_eV": 1.58, "below_conduction_band_eV": 0.02, "kind": "shallow donor"}], "formation_energy_with_fermi_level_at_valence_band_top_eV": {"+1": -1.03, "0": 0.55}, "formation_energy_with_fermi_level_in_mid_gap_eV": -0.23, "growth_for_these_energies": {"favours_the_defect": "most", "chemical_potentials_from_elements_at_0_K_eV": {"H": -0.71}, "in_equilibrium_with": ["H₂ gas at 1000 K and 1 bar"]}}, "ground_state": {"method": "r²SCAN", "program": "our DFT code", "energy_above_hull_meV_per_atom": 41, "magnetic_order": "none"}, "notes_on_the_results": {"notes": ["Charges from +1 to −1 were calculated, in a supercell of 64 atoms whose images lie 10.6 Å apart. There, at one mean-value k-point, away from Γ, VASP relaxed twelve defect structures with PBEsol, and then, with r²SCAN, the best at each charge that the defect held. A relaxation stops, often at its first step in the second functional, once it is predicted to gain under 4 meV more in the first or 8 meV in the second, and that gain is counted. One that runs out of steps may have up to 50 meV left. The size correction (after Kumagai and Oba) uses a static permittivity of 10.1 to 11.1 by axis, from our DFT code's perturbation theory with r²SCAN. That functional gives this crystal a direct gap of only 0.48 eV, so the permittivity is a rough one, from a coarse k-mesh that avoids the points of high symmetry.", "Aligned by the mean electrostatic potential, HSE06's valence-band top lies 0.81 eV below r²SCAN's, and its conduction-band bottom 0.32 eV above r²SCAN's, whose gap is 0.47 eV with the supercell's settings. Unless it is said below, a deep level stays put while those edges move, so its depth changes by that edge's shift.", "The formation energies and levels are from single points in our DFT code with r²SCAN, at the same k-point, on the structures that VASP relaxed: the perfect cell's and the defect's at charges of +1, 0 and −1. The elements' energies are our DFT code's too, as the chemical potentials are. The structures, the spins, the orbitals that decide which states count and the band masses are VASP's. So are r²SCAN's own gap and band edges above.", "The level (+1/0) is shallow: no deeper state of its electron was found by a search that began in PBEsol, and a hydrogen-like model with a calculated band mass of 0.13 free-electron masses binds it by roughly 0.017 eV.", "At a charge of +1, it has 1 O at 0.99 Å.", "With the Fermi level at the valence-band top, the formation energy is 4.45 eV at a charge of −1. By these runs that charge is never stable, and in a larger cell the defect may not keep it.", "H₂ is taken as no richer than at 1000 K and 1 bar, and all else is at 0 K. Steam and hydrogen's other gaseous compounds are counted only as solids at 0 K, so in a crystal that hydrogen reduces easily the true formation energy is higher. With the Fermi level less than 1.03 eV above the valence-band top its energy is below zero, so it would form until it had pushed the Fermi level back.", "The remaining notes are on the crystal's structure and ground state.", "Learned potentials relaxed some other structures of this formula and put them higher, and DFT didn't calculate them, so one may still be lower."]}, "run_times": {"this_property": ["Our DFT code, r²SCAN single point (16 atoms, 48 k-points): 11 s on 4 vCPUs (AMD EPYC).", "Our DFT code, HSE06 single point (16 atoms, 90 k-points): 1.8 min on 16 vCPUs (AMD EPYC).", "Our DFT code, r²SCAN single point with band energies (16 atoms, 108 k-points, bands at 4 k-points): 20 s on 4 vCPUs (AMD EPYC).", "Our DFT code, r²SCAN DFPT permittivity and Born charges with their ground state (16 atoms, 32 k-points): 2.6 min on 16 vCPUs (AMD EPYC).", "Our DFT code, r²SCAN DFPT Γ-point phonons with their ground state (16 atoms, 32 k-points): 14 min on 16 vCPUs (AMD EPYC).", "pydefect, finite-size charge corrections, 12 runs: 2 to 3 s each on 4 vCPUs, summing to 26 s.", "Our DFT code, r²SCAN single point, 4 runs (1 k-point): from 25 s (64 atoms) to 58 s (65 atoms, spin-polarised) on 4 vCPUs (Intel Xeon), summing to 2.5 min.", "Its runs, timed or not, include those on the perfect crystal, and any on an element, but not those behind its hull of competing phases."]}}